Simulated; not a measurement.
{"step": "SiHBr2* → SiHBr* + Br*", "face": "Mo₃Si(110)", "about": "Part of a network of reactions for the thermal atomic layer deposition of Mo3Si on itself. The slab was cut from the crystal at rev-vdW-DF2's lattice (a = 4.891 Å), and is 6.7 Å thick, with its lowest 44% of atoms held and Si outermost. In rev-vdW-DF2 it had the lowest surface energy of 15 endings of 5 low-index faces that aren't polar, each in its smallest cell, at chemical potentials midway between those of the film's equilibria with its two neighbouring solids. In rev-vdW-DF2's tests of this slab with Cl, CO and an adatom, a finer k-mesh than the energies' moved an energy of adsorption by up to 0.008 eV (0.5%), a wider cell (where the site was the same) by 0.005 eV (0.3%), and more held layers by 0.05 eV (3.1%), where the percentages are of those energies' mean size.", "method": "Plane-wave PAW DFT in our DFT code. rev-vdW-DF2 made the structures and vibrations, from starts that learned potentials proposed, and r²SCAN+rVV10, optB88-vdW and RPBE are single points on those structures. optB88-vdW is close kin to rev-vdW-DF2, so their agreement shows little, and RPBE has no dispersion, so it binds large fragments too weakly. A star marks what is adsorbed. Each fragment is alone in its cell on a clean face, where a film that grows is crowded and rough. Energies are electronic, with no zero-point energy unless they say so. The slab is Mo48Si24, with its lowest 32 atoms held, in a cell of 1.35 nm² by 22.5 Å, with a dipole correction. Its k-mesh is 2×2 shifted for structures and 3×3 shifted for energies, which are extrapolated from a Gaussian smearing of 0.2 eV. Each energy had a search for lower electronic states. rev-vdW-DF2's also tested for a magnet, and the other methods have spin only where it found one. Wavenumbers are with the slab held still, so by the reduced mass the stretch of a bond to one of its atoms is too low, by up to about half where that atom is much the lighter. Reactants and products are each at their lowest found, and apart, from runs that aren't among those timed here. Atoms count as bonded within 1.22 times the sum of their covalent radii plus 0.1 Å, and hollows of different stacking aren't told apart.", "search": "The learned potential PET-MAD began 18 scans and 40 guesses with the bonds half made, and refined the lowest, which it also tried at 24 other places. Another learned potential climbed from 32 copies of the lowest tops. DFT tried 3 of the lowest paths, and a lower one may exist. Moves between sites and conformers are taken to be faster than the step. One calculator jumped between all these structures, which is the likely cause of any warning on its trajectory's energy.", "known_errors": ["Against 15 barriers of small molecules on Ru, Rh, Ir and NiAl, derived from measurements (three are those of functionals that match molecular beams, one of them RPBE), the mean absolute error was 0.41 eV (46% of the mean size) in rev-vdW-DF2, 0.50 (55%) in r²SCAN+rVV10, 0.35 (39%) in optB88-vdW and 0.16 (18%) in RPBE. On average rev-vdW-DF2 put the 7 from the gas 0.56 eV (77%) too low, the 5 splittings on the surface 0.29 eV (31%) too low and the 3 recombinations 0.28 eV (22%) too high. In rev-vdW-DF2, 29 differences between them of over 0.2 eV (0.87 on average) were 58% off, and 86% had the right sign. So rev-vdW-DF2 missed our pass mark (0.2 eV and 25%, with differences under 50% off and 85% right in sign). RPBE met it. Trends between faces are barely tested. No measured case had a halogen, a precursor or a large ligand, or was on Mo or a silicide.", "A random 162 steps were searched again on PET-MAD alone, about three times as hard and from another seed. In rev-vdW-DF2 its top was over 0.1 eV lower (about 14% of a typical barrier) in 24, and that much higher in 11. Only 10 of the lower ones were converged saddles that lead to the products, and those were at most 0.5 eV lower.", "As a test of the program alone, VASP made r²SCAN+rVV10 single points on the same structures for 1099 steps of smaller fragments without spin. Its barriers differed from our DFT code's by a mean 0.004 eV (0.6% of their mean size), and by at most 0.03."], "outcome": "The top is a saddle that was converged on DFT's forces, with a negative curvature along its mode. DFT relaxations from its two sides gave the structures before and after it. Those could stop at 0.05 eV/Å, so either may be a shelf and no true minimum.", "top_above_the_reactants_eV": {"rev-vdW-DF2": 0.16, "r²SCAN+rVV10": 0.09, "optB88-vdW": 0.23, "RPBE": -0.07, "range": "0.30 eV, 218% of their mean size (0.14 eV without RPBE)"}, "reaction_energy_eV": {"rev-vdW-DF2": -0.09, "r²SCAN+rVV10": -0.18, "optB88-vdW": -0.01, "RPBE": -0.27, "range": "0.26 eV, 189% of their mean size (0.17 eV without RPBE)", "signs": "too near zero to tell"}, "rates": {"about": "By transition-state theory, at kT/h over the highest in free energy of the top and the two sides, with no tunnelling, diffusion or count of equivalent paths. Where two fragments meet, a constant is per site, and is to be multiplied by both coverages. The adsorbate's atoms vibrate harmonically on a rigid slab, with imaginary modes and those under 50 cm⁻¹ raised to that, which understates the entropy of what is loosely bound.", "°C": [200, 300, 400], "forward": {"rev-vdW-DF2_zero_point_change_to_the_top_eV": -0.01, "rev-vdW-DF2_prefactor_over_the_top_at_300_°C_per_s": "2.1e+12", "log10_rate_constant_per_s": {"rev-vdW-DF2": [10.6, 10.9, 11.1], "r²SCAN+rVV10": [11.4, 11.6, 11.7], "optB88-vdW": [9.9, 10.3, 10.6], "RPBE": [13.0, 12.9, 12.8], "range": [3.1, 2.6, 2.2], "range_without_RPBE": [1.5, 1.3, 1.1]}}, "backward": {"rev-vdW-DF2_zero_point_change_to_the_top_eV": 0.0, "rev-vdW-DF2_prefactor_over_the_top_at_300_°C_per_s": "2.0e+12", "log10_rate_constant_per_s": {"rev-vdW-DF2": [9.6, 10.1, 10.4], "r²SCAN+rVV10": [9.4, 9.9, 10.3], "optB88-vdW": [9.8, 10.2, 10.5], "RPBE": [10.0, 10.5, 10.8], "range": [0.6, 0.6, 0.5], "range_without_RPBE": [0.4, 0.3, 0.2]}}}, "in_rev-vdW-DF2": {"apart": {"SiHBr2*": "Br to 1 Mo (×2); Si to 1 Mo and 1 Si", "Br*": "Br to 1 Mo and 1 Si", "SiHBr*": "Si to 2 Mo and 2 Si; H to 1 Mo"}, "along_the_path": {"before": {"eV_against_the_top_on_the_structures_mesh": -0.1, "parting_Br1–Si2_Å": 2.31, "bonded": "Si to 2 Mo and 2 Si; H to 1 Mo"}, "top": {"eV_against_the_top_on_the_structures_mesh": 0.0, "parting_Br1–Si2_Å": 2.77, "bonded": "Br to 1 Si; Si to 2 Mo and 2 Si; H to 1 Mo"}, "after": {"eV_against_the_top_on_the_structures_mesh": -0.29, "parting_Br1–Si2_Å": 3.62, "bonded": "Br to 1 Mo and 1 Si; Si to 2 Mo and 2 Si; H to 1 Mo"}}, "at_the_top": {"bonds_to_the_slab_Å": {"Br1–Si(s)": [2.48], "Si2–Mo(s)": [2.45, 2.65], "Si2–Si(s)": [2.56, 2.74], "H3–Mo(s)": [1.86]}, "own_bonds_Å": {"Br1–Si2": 2.77, "Si2–H3": 1.67, "Si2–Br4": 2.25}, "bader_charge_e": -0.64, "bader_charges_e": {"Br1": -0.54, "Si2": 1.06, "H3": -0.55, "Br4": -0.61}, "work_function_eV": {"clean": 4.7, "with_it": 5.0}, "d_band_centre_of_the_bonded_atoms_when_clean_eV": -0.28, "largest_move_of_a_slab_atom_Å": 0.13, "wavenumbers_cm-1": "41i 41 43 57 105 132 180 237 460 621 1242 1426", "structure_Å": "Br1 0.00 0.00 2.49; Si2 0.27 -2.58 1.53; H3 -1.38 -2.43 1.39; Br4 0.26 -3.60 3.54; Si(s) 0.07 -0.30 0.04; Mo(s) -1.46 -2.56 -0.46; Mo(s) 1.62 -2.32 -0.49; Si(s) 0.12 -4.60 -0.03"}}, "notes": ["In RPBE the top lies below the reactants or the products, so the barrier is only the rise to the higher of those."], "run_times": ["a search for a fragment's poses with the learned potential PET-MAD (76 atoms): 180 s on 16 vCPUs (AMD EPYC).", "a search for a step's saddles with the learned potential PET-MAD (76 atoms): 819 s on 16 vCPUs (AMD EPYC).", "rev-vdW-DF2 search for a saddle and its ends in our DFT code, with the learned potential PET-MAD choosing the steps (76 atoms): 953 s on 16 vCPUs (AMD EPYC).", "rev-vdW-DF2 relaxation of a slab in our DFT code (72 atoms): 31 s on 16 vCPUs (AMD EPYC).", "rev-vdW-DF2 single point on a slab in our DFT code, with a search for lower electronic states, 3 runs (72 to 76 atoms): 19 to 335 s each on 16 vCPUs (AMD EPYC).", "r²SCAN+rVV10 single point on a slab in our DFT code, with a search for lower electronic states, 2 runs (72 to 76 atoms): 95 to 189 s each on 16 vCPUs (AMD EPYC).", "optB88-vdW single point on a slab in our DFT code, with a search for lower electronic states, 2 runs (72 to 76 atoms): 30 to 76 s each on 16 vCPUs (AMD EPYC).", "RPBE single point on a slab in our DFT code, with a search for lower electronic states, 2 runs (72 to 76 atoms): 39 to 49 s each on 16 vCPUs (AMD EPYC).", "searches for saddles and their ends with a learned potential, and not DFT (76 atoms): 16 s on one shared H100.", "rev-vdW-DF2 force constants of an adsorbate by finite differences in our DFT code (76 atoms): 451 s on 16 vCPUs (AMD EPYC)."]}